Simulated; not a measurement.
{"formula": "Sm4GaSbS9", "space_group": "Aea2", "property": "the gap and the moments in HISS, a hybrid with two range separations", "method": {"name": "a middle-range hybrid, starting from the crystal as relaxed in r²SCAN", "program": "dft", "run_in": "HISS", "in_general": "HISS has exact exchange only at middle range (Lucero et al., 2012). Spin–orbit coupling and zero-point motion are left out. Allowing for those, in our tests it usually beat HSE06 in main-group semiconductors above 1.5 eV (tetrahedral ones mostly within 0.3), copper and silver halides, and wide-gap ionic crystals, though there it stays too narrow. Narrower gaps were too wide, and transition-metal oxides' by up to 3 eV. The DFT code gives the levels and the moments, and our own scripts find the band edges among them.", "caveats": ["The 4f electrons of Sm are held in the core, so these bands lack their levels, some of which may really lie inside a gap.", "The authors of HISS fitted its three parameters partly to the band gaps of a small set of solids, and this crystal may have been among them.", "Our PAW files hold the 4f electrons of Sm in the core, as those of a trivalent ion, so its 4f moments and levels are left out unless a method treats that shell by name."]}, "notes": ["The DFT code calculated the crystal as relaxed in r²SCAN, with no atom moved, in HISS, which has exact exchange only at middle range, on PBE: at most 36%, where two electrons are 0.8 Å apart, and none where they meet or are far apart.", "The 4f electrons of Sm are held in the core, so these bands lack their levels, some of which may really lie inside a gap."], "structure": {"cell": {"a": 13.695, "b": 14.084, "c": 14.335}, "sites": [["Sm", "8b", 0.1, 0.1726, 0], ["Sm", "8b", 0.1042, 0.1105, 0.45], ["Sm", "8b", 0.1836, 0.1663, 0.7178], ["Sm", "8b", 0.1864, 0.391, 0.4904], ["Ga", "8b", 0.0917, 0.3956, 0.2271], ["Sb", "8b", 0.1137, 0.4218, 0.7636], ["S", "4a", 0, 0, 0.0067], ["S", "4a", 0, 0, 0.6375], ["S", "8b", 0.0081, 0.1922, 0.8203], ["S", "8b", 0.0692, 0.2533, 0.5752], ["S", "8b", 0.0806, 0.0927, 0.2533], ["S", "8b", 0.1001, 0.4094, 0.9342], ["S", "8b", 0.1883, 0.303, 0.1328], ["S", "8b", 0.1986, 0.4863, 0.3133], ["S", "8b", 0.2454, 0.2332, 0.3853], ["S", "8b", 0.2473, 0.0581, 0.0702]], "relaxed_in": "r²SCAN", "starting_structure": "a measured one from the Crystallography Open Database"}, "values": {"band_gap_by_HISS_in_eV": 3.49, "excess_of_the_least_direct_gap_over_the_band_gap_by_HISS_in_eV": 0.04}, "notes_on_the_results": {"notes": ["Band gap (HISS): 3.49 eV, indirect, from a point near k = (0.33, 0, 0) to Γ. At their nearest, the two edges' k-points lie 0.15 Å⁻¹ apart. The least direct gap is 3.53 eV, at a point near k = (0.33, 0, 0). r²SCAN's own gap is 2.57 eV, from a point near k = (0.33, 0, 0) to the zone-boundary point k = (0, 0, 1), and its least direct gap is 2.61 eV. Here k is in the reciprocal axes of the conventional cell."]}, "run_times": {"this_calculation": ["HISS single point with band energies (60 atoms, 4 k-points, bands at 4 k-points): 12 min on 32 vCPUs (AMD EPYC)."]}}